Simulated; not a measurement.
{"formula": "In2RhS4", "space_group": "Imma", "property": "electric field gradients and quadrupole couplings", "method": {"name": "r²SCAN", "program": "dft", "known_error": "In our tests on 74 crystals, 83 quadrupole couplings of various elements lay typically 10% from the measured ones, and within 25% four times in five, though small ones can be far off."}, "notes": ["The gradients are for atoms at rest. Vzz is the tensor's principal value of largest size. A coupling is the size of eQVzz/h, for the isotope's tabulated quadrupole moment Q (Stone, IAEA, INDC(NDS)-0833, 2021). A site's number counts its element's sites in the structure's order.", "Spin–orbit coupling is left out, which can move the gradients at and beside In. In our tests it moved some heavy elements' by next to nothing, and Bi's in Bi₂Se₃ by over half."], "caution": "Some of these results are doubtful; see the notes after them.", "values": {"sites": {"In1": {"Vzz_1e21_V_per_m2": -5.65, "asymmetry": 0.09, "Vzz_axis": "at 27° to its shortest bond (to S)", "isotope": "115In", "quadrupole_coupling_size_MHz": 106, "highest_NQR_line_MHz": 17.6}, "In2": {"Vzz_1e21_V_per_m2": 1.97, "asymmetry": 0.35, "Vzz_axis": "along a", "isotope": "115In", "quadrupole_coupling_size_MHz": 36.7, "highest_NQR_line_MHz": 6.06}, "Rh": {"Vzz_1e21_V_per_m2": 0.86, "asymmetry": 0.77}, "S1": {"Vzz_1e21_V_per_m2": 6.84, "asymmetry": 0.81, "isotope": "33S", "quadrupole_coupling_size_MHz": 11.5, "highest_NQR_line_MHz": 6.33}, "S2": {"Vzz_1e21_V_per_m2": 6.13, "asymmetry": 0.54, "isotope": "33S", "quadrupole_coupling_size_MHz": 10.3, "highest_NQR_line_MHz": 5.39}}}, "structure": {"cell": {"a": 7.461, "b": 7.73, "c": 10.341}, "sites": [["In", "4a", 0, 0, 0], ["In", "4e", 0, 0.25, 0.638], ["Rh", "4c", 0.25, 0.25, 0.25], ["S", "8h", 0, 0.0483, 0.2485], ["S", "8i", 0.2376, 0.25, 0.0184]], "relaxed_in": "r²SCAN", "starting_structure": "a calculated one from the Alexandria database"}, "ground_state": {"method": "r²SCAN", "program": "dft", "energy_above_hull_meV_per_atom": 45, "magnetic_order": "none"}, "notes_on_the_results": {"notes": ["By Löwdin's projections, In1's p orbital along the axis of Vzz holds 0.54 electrons, and the two across it 0.50 each on average; In2's p orbital along the axis of Vzz holds 0.47 electrons, and the two across it 0.49 each on average. These counts move charge from anions to cations, so they compare only between sites with like neighbours, and to about 0.03 electron. In our tests an imbalance of under 0.2 electron followed the gradient poorly.", "At Rh, S1 and S2, a coarser mesh of k-points may change the gradient by up to a quarter, or by 0.04 × 10²¹ V/m² where it is small.", "Where the asymmetry is near 1, Vzz's sign and axis say little."]}, "run_times": {"this_property": ["r²SCAN single point with electric field gradients, 2 runs (14 atoms): 8 s (300 k-points) and 15 s (600 k-points) on 16 vCPUs (AMD EPYC).", "r²SCAN single point (14 atoms, 300 k-points): 12 s on 16 vCPUs (AMD EPYC).", "Together these used 9.3 vCPU-minutes."]}}